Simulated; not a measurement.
{"formula": "C18H30O2", "space_group": "P-1", "property": "relaxed structure and formation energy", "method": {"name": "r²SCAN+rVV10", "program": "dft", "known_error": "On molecular and organic crystals with hydrogen in our tests, none with a Hubbard U, it put 14 formation energies 0.1 eV per atom below their measured enthalpies, and made volumes 5% too small, on average. Its competing phases and elements may have used any of our builds. Put on one zero, their energies agreed within 0.13 meV per atom in nine of ten, but about one magnetic run in fifty ended in another state."}, "notes": ["A learned potential took the relaxation's first steps, and DFT finished it. No distortion of lower symmetry was looked for, except any that an order of spins or orbitals brings, so the crystal may be unstable against one.", "The hull is built from a list of measured and predicted phases of these elements, in the same method. Most of those were relaxed by a learned potential and then loosely by DFT, which in a few left the potential's cell as it was.", "The formation energy leaves out zero-point energy, which matters with so much hydrogen.", "The cohesive energy is relative to free atoms, and not to free molecules.", "An organic compound can lie far above the hull and still keep, since its bonds change only over high barriers.", "The groups are judged by their atoms' distances, and leave out bonds to metals.", "A label such as C1 counts that element's sites, in the structure's order.", "The formation energy is relative to graphite, H₂ molecules and O₂ molecules.", "Our list of phases has no other structure of this formula, so none was compared.", "In a crystal of molecules, the gap in r²SCAN+rVV10 was typically 35 to 45% narrower than by G₀W₀ in our tests."], "structure": {"cell": {"a": 6.353, "b": 6.401, "c": 10.566, "alpha": 91.88, "beta": 105.73, "gamma": 108.59}, "sites": [["C", "2i", 0.0189, 0.2474, 0.3046], ["C", "2i", 0.1095, 0.3218, 0.9554], ["C", "2i", 0.2429, 0.8619, 0.7143], ["C", "2i", 0.2781, 0.0622, 0.6342], ["C", "2i", 0.3205, 0.6889, 0.6541], ["C", "2i", 0.3331, 0.0908, 0.9388], ["C", "2i", 0.375, 0.9346, 0.8616], ["C", "2i", 0.4549, 0.1515, 0.0733], ["C", "2i", 0.4732, 0.7785, 0.3333], ["H", "2i", -0.0337, 0.359, 0.8886], ["H", "2i", 0.053, 0.4005, 0.2589], ["H", "2i", 0.0507, 0.2387, 0.0346], ["H", "2i", 0.088, 0.1362, 0.262], ["H", "2i", 0.1126, 0.2909, 0.4105], ["H", "2i", 0.1669, 0.1545, 0.649], ["H", "2i", 0.2141, 0.9937, 0.5291], ["H", "2i", 0.2152, 0.637, 0.5506], ["H", "2i", 0.255, 0.4769, -0.0026], ["H", "2i", 0.2946, 0.541, 0.7051], ["H", "2i", 0.3514, 0.8636, 0.3404], ["H", "2i", 0.4147, 0.6914, 0.2326], ["H", "2i", 0.4173, 0.2719, 0.1293], ["H", "2i", 0.4601, 0.6531, 0.4011], ["H", "2i", 0.5028, 0.7536, 0.6562], ["O", "2i", 0.1699, 0.1804, 0.8762]], "relaxed_in": "r²SCAN+rVV10", "before_relaxation": {"source": "a measured one from the Crystallography Open Database", "space_group": "P-1", "cell": {"a": 6.456, "b": 6.551, "c": 10.8, "alpha": 93.12, "beta": 105.95, "gamma": 108.46}, "sites": [["C", "2i", 0.015, 0.2417, 0.3024], ["C", "2i", 0.1189, 0.3212, 0.9561], ["C", "2i", 0.2445, 0.8605, 0.7171], ["C", "2i", 0.2832, 0.0545, 0.6399], ["C", "2i", 0.3162, 0.6851, 0.6579], ["C", "2i", 0.3396, 0.092, 0.9399], ["C", "2i", 0.3762, 0.9348, 0.8631], ["C", "2i", 0.4598, 0.1528, 0.0725], ["C", "2i", 0.4691, 0.7987, 0.3319], ["H", "2i", 0, 0.356, 0.8964], ["H", "2i", 0.046, 0.377, 0.261], ["H", "2i", 0.06, 0.244, 0.0226], ["H", "2i", 0.073, 0.14, 0.2662], ["H", "2i", 0.097, 0.284, 0.3969], ["H", "2i", 0.196, 0.146, 0.6572], ["H", "2i", 0.215, 0.992, 0.5462], ["H", "2i", 0.226, 0.638, 0.5662], ["H", "2i", 0.256, 0.457, 0], ["H", "2i", 0.286, 0.55, 0.7014], ["H", "2i", 0.365, 0.885, 0.3458], ["H", "2i", 0.401, 0.718, 0.2361], ["H", "2i", 0.426, 0.26, 0.121], ["H", "2i", 0.456, 0.681, 0.3931], ["H", "2i", 0.479, 0.738, 0.6626], ["O", "2i", 0.182, 0.1843, 0.8778]]}}, "values": {"formation_energy_eV_per_atom": -0.186, "energy_above_hull_meV_per_atom": 109, "cohesive_energy_eV_per_atom": 4.48, "band_gap_eV": 3.57, "gap_is_direct": false, "least_direct_gap_eV": 3.69, "density_g_per_cm3": 1.19, "volume_Å3_per_atom": 7.77, "magnetic_order": "none", "covalent_groups_of_non_metals_per_formula_unit": {"C18H30O2": 1}, "dimensions_of_bonding": 0, "is_polar": false, "nearest_neighbours_Å": {"C–H": 1.08, "C–O": 1.37, "C–C": 1.39}, "neighbours": {"C1, C5 and C9": "3 H at 1.09 Å and 1 C at 1.52 to 1.54 Å", "C2": "3 H (2 at 1.09 and 1 at 1.10 Å) and 1 O at 1.42 Å", "C3": "4 C (2 at 1.53, 1 at 1.54 and 1 at 1.55 Å)", "C4": "2 H at 1.09 and 1.10 Å (107° apart) and 2 C at 1.52 and 1.55 Å (C–C–C 115°)", "C6": "1 O at 1.37 Å and 2 C at 1.39 and 1.40 Å", "C7": "3 C (2 at 1.40 and 1 at 1.53 Å)", "C8": "1 H at 1.08 Å and 2 C at 1.39 and 1.40 Å (C–C–C 123°)", "H1, H2, H3, H4, H5, H6, H7, H8, H9, H10, H11, H12, H13, H14 and H15": "1 C at 1.08 to 1.10 Å", "O": "2 C at 1.37 and 1.42 Å (118° apart)"}, "lowest_mixture_of_other_formulas": [{"formula": "CH4", "space_group": "I-43m", "share_of_atoms": 0.65, "formation_energy_eV_per_atom": -0.258, "structure_is_from": "the Materials Project"}, {"formula": "C", "share_of_atoms": 0.23}, {"formula": "H2O", "space_group": "R-3", "share_of_atoms": 0.12, "formation_energy_eV_per_atom": -1.067, "structure_is_from": "the Materials Project"}], "energy_above_that_mixture_meV_per_atom": 109}, "measured": ["Measured at 90 K: a = 6.456 Å, b = 6.551 Å, c = 10.800 Å, α = 93.12°, β = 105.95° and γ = 108.46° (Amimoto, Acta Crystallographica E, 2011; COD 2232070). The relaxed volume is 5.6% smaller. In the measured cell, the relaxed fractional coordinates put every atom but H within 0.15 Å of its measured place, and every H within 0.23 Å. A measured place of H is often rough, above all where it was found with X-rays, which hardly see H and put it too near the atom that it is bonded to."], "notes_on_the_results": {"notes": ["Its volume ends 6% smaller than in the measured structure from which it began. The calculation leaves out thermal and zero-point expansion.", "The strongest bonds, judged by their lengths, form separate C₁₈H₃₀O₂ groups, and the shortest contact between those is H–H at 2.23 Å. Between atoms other than H it is C–C at 3.26 Å.", "No moments survive from a start with parallel spins.", "The band gap is indirect, from the zone-boundary point k = (−0.5, 0.5, 0.5) to the zone-boundary point k = (0, 0.5, 0). The least direct gap lies at the zone-boundary point k = (−0.5, 0.5, 0.5). Here k is in the reciprocal axes of the conventional cell."]}, "run_times": {"relaxation_and_ground_state": ["The learned potential PET-MAD, first guess at the structure, which DFT may not use (50 atoms): 34 s on 4 vCPUs (AMD EPYC).", "r²SCAN+rVV10 single point (50 atoms, 24 k-points, spin-polarised): 7 s on 16 vCPUs (AMD EPYC).", "r²SCAN+rVV10 relaxation, 2 runs (50 atoms): 15 s (108 k-points, 2 steps) and 19 s (24 k-points, 12 steps) on 16 vCPUs (AMD EPYC).", "r²SCAN+rVV10 single point with band energies, 2 runs (50 atoms, 24 k-points): 7 s (bands at 30 k-points) and 14 s (bands at 108 k-points) on 16 vCPUs (AMD EPYC).", "Together these used 19 vCPU-minutes."]}}